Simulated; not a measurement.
{"formula": "Ba2NiRhZn6", "space_group": "R-3m", "property": "relaxed structure and formation energy", "method": {"name": "r²SCAN", "program": "dft", "known_error": "On alloys and other crystals with few anions or none in our tests, it missed measured formation enthalpies by 0.05 eV per atom and volumes by 1.5% on average. Its competing phases and elements may have used one too. Put on one zero, their energies agreed within 0.13 meV per atom in nine of ten, but about one magnetic run in fifty ended in another state."}, "notes": ["A learned potential took the relaxation's first steps, and DFT finished it. No distortion of lower symmetry was looked for, except any that an order of spins or orbitals brings, so the crystal may be unstable against one.", "The hull is built from a list of measured and predicted phases of these elements, in the same method. Most of those were relaxed by a learned potential and then loosely by DFT, which in a few left the potential's cell as it was.", "In our tests the cohesive energies of 22 transition metals missed by 0.4 eV per atom on average, and a compound carries its elements' errors in proportion.", "The states at the Fermi level are averaged over about 0.1 eV.", "The formation energy is relative to bcc Ba, ferromagnetic fcc Ni, fcc Rh and hcp Zn.", "Our list of phases has no other structure of this formula, so none was compared."], "values": {"formation_energy_eV_per_atom": -0.316, "energy_above_hull_meV_per_atom": 2, "cohesive_energy_eV_per_atom": 2.62, "band_gap_eV": 0.0, "states_at_fermi_level_per_eV_per_atom": 0.4, "unenhanced_sommerfeld_coefficient_mJ_per_K2_per_mol_of_atoms": 0.94, "density_g_per_cm3": 6.44, "volume_Å3_per_atom": 21.38, "magnetic_order": "none", "dimensions_of_bonding": 3, "is_polar": false, "nearest_neighbours_Å": {"Ni–Zn": 2.37, "Rh–Zn": 2.46, "Ba–Zn": 3.38}, "neighbours": {"Ba": "12 Zn (3 at 3.38, 6 at 3.45 and 3 at 3.46 Å) and 1 Rh at 3.62 Å", "Ni": "6 Zn at 2.37 Å", "Rh": "6 Zn at 2.46 Å and 2 Ba at 3.62 Å", "Zn": "1 Ni at 2.37 Å, 1 Rh at 2.46 Å (Ni–Zn–Rh 159°), 4 Zn (2 at 2.80 and 2 at 3.08 Å) and 4 Ba (1 at 3.38, 2 at 3.45 and 1 at 3.46 Å)"}, "shortest_distances_of_other_pairs_Å": {"Ba–Ni": 3.92}, "lowest_mixture_of_other_formulas": [{"formula": "BaRhZn3", "space_group": "Imma", "share_of_atoms": 0.5, "formation_energy_eV_per_atom": -0.397, "structure_is_from": "OQMD"}, {"formula": "BaNi2Zn3", "space_group": "Cmcm", "share_of_atoms": 0.3, "formation_energy_eV_per_atom": -0.235, "structure_is_from": "OQMD"}, {"formula": "BaZn5", "space_group": "Cmcm", "share_of_atoms": 0.129, "formation_energy_eV_per_atom": -0.26, "structure_is_from": "the Materials Project"}, {"formula": "Ba2Zn3", "space_group": "Immm", "share_of_atoms": 0.071, "formation_energy_eV_per_atom": -0.215, "structure_is_from": "Alexandria"}], "energy_above_that_mixture_meV_per_atom": 2}, "structure": {"cell": {"a": 6.634, "c": 16.829}, "sites": [["Ba", "6c", 0, 0, 0.2847], ["Ni", "3a", 0, 0, 0], ["Rh", "3b", 0, 0, 0.5], ["Zn", "18h", 0.1406, 0.8594, 0.1032]], "relaxed_in": "r²SCAN", "before_relaxation": {"source": "a calculated one from the Alexandria database", "space_group": "C2/m", "cell": {"a": 11.589, "b": 6.777, "c": 6.815, "beta": 123.67}, "sites": [["Ba", "4i", 0.2894, 0, 0.8555], ["Ni", "2a", 0, 0, 0], ["Rh", "2d", 0, 0.5, 0.5], ["Zn", "4i", 0.2436, 0, 0.3075], ["Zn", "8j", 0.03, 0.2062, 0.3127]]}}, "notes_on_the_results": {"notes": ["The crystal's relaxation began in space group C2/m with 10 atoms in the primitive cell, and ended within 0.03 Å of the higher symmetry of space group R-3m.", "No lower state came from starting with parallel or opposed spins."]}, "run_times": {"relaxation_and_ground_state": ["The learned potential PET-OMat, first guess at the structure, which DFT may not use (10 atoms): 11 s on 4 vCPUs (AMD EPYC).", "r²SCAN single point, 3 runs (10 atoms): from 15 s (162 k-points, light settings) to 19 s (48 k-points, spin-polarised) on 4 vCPUs (AMD EPYC), summing to 49 s.", "r²SCAN single point, 6 runs (spin-polarised, light settings): from 9 s (10 atoms, 162 k-points) to 36 s (20 atoms, 90 k-points) on 16 vCPUs (AMD EPYC), summing to 1.8 min.", "r²SCAN relaxation, 2 runs (10 atoms): 18 s (180 k-points, 7 steps) and 24 s (432 k-points, 3 steps) on 16 vCPUs (AMD EPYC).", "r²SCAN single point with band energies (10 atoms, 6×6×6 k-mesh, bands at 282 k-points): 20 s on 16 vCPUs (AMD EPYC).", "Together these used 49 vCPU-minutes."]}}